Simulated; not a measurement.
{"step": "Si3H8* → SiH3SiHSiH3* + H*", "covered_by": "(Cp)*, 3 in the cell, or 1.9 a nm²", "abbreviations": {"Cp": "cyclopentadienyl, C5H5"}, "face": "CoSi(100)", "about": "Part of a network of reactions for the thermal atomic layer deposition of CoSi on itself. The slab was cut from the crystal at rev-vdW-DF2's lattice (a = 4.419 Å), and is 7.5 Å thick, with its lowest 50% of atoms held and Co and Si outermost. In rev-vdW-DF2 it had the lowest surface energy, by only 1 to 3%, of 29 endings of 6 low-index faces that aren't polar, each in its smallest cell, at chemical potentials midway between those of the film's equilibria with its two neighbouring solids. In rev-vdW-DF2's tests of this slab with Cl, CO and an adatom, a finer k-mesh than the energies' moved an energy of adsorption by up to 0.008 eV (0.5%), a wider cell (where the site was the same) by 0.005 eV (0.3%), and more held layers by 0.01 eV (0.7%), where the percentages are of those energies' mean size. The clean slab has no moment in rev-vdW-DF2, but r²SCAN+rVV10 has a magnetic state that is 20 meV an atom lower, which isn't used.", "method": "Plane-wave PAW DFT in our DFT code. rev-vdW-DF2 made the structures and vibrations, from starts that learned potentials proposed, and r²SCAN+rVV10, optB88-vdW and RPBE are single points on those structures. optB88-vdW is close kin to rev-vdW-DF2, so their agreement shows little. RPBE has no dispersion, so it binds large fragments too weakly, to the slab and to each other. A star marks what is adsorbed. Energies are electronic, with no zero-point energy unless they say so. PET-MAD ran with D3 dispersion. The slab is Co64Si64, with its lowest 64 atoms held, in a cell of 1.56 nm² by 25 Å, with a dipole correction. Its k-mesh is 2×2 shifted for structures and 2×2 shifted for energies, which are extrapolated from a Gaussian smearing of 0.2 eV. Each energy had a search for lower electronic states. rev-vdW-DF2's also tested for a magnet, and the other methods have spin only where it found one. In a bond or a structure the slab's atoms are marked (s) and the layer's (l), and z is from the slab's highest atom under the layer alone. Atoms count as bonded within 1.22 times the sum of their covalent radii plus 0.1 Å, and hollows of different stacking aren't told apart. Wavenumbers are with the slab held still, so by the reduced mass the stretch of a bond to one of its atoms is too low, by up to about half where that atom is much the lighter. The layer is held still too, so the stretch of a heavy atom's bond to one of its light atoms can be several times too low. The layer's copies are spectators, and whatever the equation names is added to them. Every structure has that same count, which stay whole on the slab but are arranged anew, and its energy is taken against the layer alone, as its own search arranged it, which needn't be the lowest way. What is added can squeeze the spectators into the rest of a small cell, which can cost more than on a wide face at this coverage. Only a metal atom that is added, bare or in a complex, may bond to spectators, and not if one of its ligands is their like. Any other bond to one counts as another species, and so as another step. Whether such a layer would form, or last at a process's temperature, isn't tested here. Each reactant and product is at its lowest found, in a cell of its own with the whole layer. But Si3H8* was sought by landing the free molecule, so a lower form may lie behind a barrier. A path may pass through such a form, and the values still count from the given one.", "the_layer_alone_in_rev-vdW-DF2": {"copies_by_their_bonds": {"C to 1 Co (×2); C to 1 Si": 3}}, "search": "The learned potential PET-MAD began 18 scans and 40 guesses with the bonds half made, tried tops in 64 further arrangements of the spectators, and refined the lowest. DFT tried 3 of its lowest paths, and a lower one may exist. Moves between sites, of the spectators too, are taken to be faster than the step.", "known_errors": ["Against 15 barriers of small molecules on Ru, Rh, Ir and NiAl, derived from measurements (three are those of functionals that match molecular beams, one of them RPBE), the mean absolute error was 0.41 eV (46% of the mean size) in rev-vdW-DF2, 0.50 (55%) in r²SCAN+rVV10, 0.35 (39%) in optB88-vdW and 0.16 (18%) in RPBE. On average rev-vdW-DF2 put the 7 from the gas 0.56 eV (77%) too low, the 5 splittings on the surface 0.29 eV (31%) too low and the 3 recombinations 0.28 eV (22%) too high. In rev-vdW-DF2, 29 differences between them of over 0.2 eV (0.87 on average) were 58% off, and 86% had the right sign. So rev-vdW-DF2 missed our pass mark (0.2 eV and 25%, with differences under 50% off and 85% right in sign). RPBE met it. Trends between faces are barely tested. No measured case had a halogen, a precursor or a large ligand, or was on Mo or a silicide.", "That check is of clean faces. Among spectators only two values were checked, water's binding among O on Ru and CO's barrier to burning among O on Rh (with 0.44 of a layer, against the measured 0.5), and the mean absolute error was 0.18 eV (20% of the mean size) in rev-vdW-DF2, 0.33 (37%) in r²SCAN+rVV10, 0.18 (21%) in optB88-vdW and 0.27 (30%) in RPBE. These are too few for a pass.", "A lower arrangement may exist. A fragment that is no step's reactant has seldom had such a start.", "Of 161 random states and tops on covered faces, a search twice as long from another seed found one lower by over 0.1 eV for 29 (18%), by 1.12 eV at most, and only a higher one for 25. It found one for 1 of the 2 that had none.", "In 14 random cases with no spin in the narrower cells, VASP's r²SCAN+rVV10 gave the saddles' heights over their two ends within 0.008 eV of this program's on average (1.0% of their mean size), and 0.04 eV at worst."], "outcome": "The top is a saddle that was converged on DFT's forces, with a negative curvature along its mode. DFT relaxations from its two sides gave the structures before and after it. Those could stop at 0.05 eV/Å, so either may be a shelf and no true minimum.", "top_above_the_reactants_eV": {"covered": {"rev-vdW-DF2": 0.32, "r²SCAN+rVV10": 0.38, "optB88-vdW": 0.31, "RPBE": 0.22, "range": "0.16 eV, 52% of their mean size (0.07 eV without RPBE)"}, "clean": {"rev-vdW-DF2": 0.29, "r²SCAN+rVV10": 0.31, "optB88-vdW": 0.31, "RPBE": 0.31}}, "top_above_the_free_molecule_eV": {"covered": {"rev-vdW-DF2": -2.8, "r²SCAN+rVV10": -3.24, "optB88-vdW": -2.5, "RPBE": -1.12, "range": "2.12 eV, 88% of their mean size (0.74 eV without RPBE)", "signs": "agree"}, "clean": {"rev-vdW-DF2": -3.18, "r²SCAN+rVV10": -3.7, "optB88-vdW": -2.84, "RPBE": -1.79}}, "top_above_the_products_eV": {"covered": {"rev-vdW-DF2": 0.8, "r²SCAN+rVV10": 0.92, "optB88-vdW": 0.74, "RPBE": 0.75, "range": "0.18 eV, 22% of their mean size (0.18 eV without RPBE)"}, "clean": {"rev-vdW-DF2": 0.7, "r²SCAN+rVV10": 0.73, "optB88-vdW": 0.62, "RPBE": 0.69}}, "reaction_energy_eV": {"covered": {"rev-vdW-DF2": -0.48, "r²SCAN+rVV10": -0.54, "optB88-vdW": -0.43, "RPBE": -0.53, "range": "0.11 eV, 22% of their mean size (0.11 eV without RPBE)", "signs": "agree"}, "clean": {"rev-vdW-DF2": -0.41, "r²SCAN+rVV10": -0.42, "optB88-vdW": -0.3, "RPBE": -0.38}}, "rise_of_the_top_from_the_clean_face_eV": {"rev-vdW-DF2": 0.38, "r²SCAN+rVV10": 0.46, "optB88-vdW": 0.34, "RPBE": 0.67, "range": "0.33 eV, 71% of their mean size (0.12 eV without RPBE)", "signs": "agree"}, "entrance": "PET-MAD pressed the molecule through the layer onto the slab and lifted it off in several ways, and DFT relaxed only the highest point of the lowest one or two, with the height of its centre held and springs that keep its bonds from stretching far, which can raise it. A point whose layer then moved by over 0.8 Å is passed over, so the easiest way in may be lower. It lay 5.0 Å from the slab, and at -0.25 eV against the free molecule in rev-vdW-DF2. So no clear barrier over the gas was seen, but the potential may hide one further in.", "rates": {"about": "By transition-state theory, at kT/h over the highest in free energy of the top and the two sides, with no tunnelling, diffusion or count of equivalent paths. Where two fragments meet, a constant is per site, and is to be multiplied by both coverages. The adsorbate's atoms vibrate harmonically on a rigid slab, with imaginary modes and those under 50 cm⁻¹ raised to that, which understates the entropy of what is loosely bound. They leave out the layer's own vibrations and the entropy of its arrangements.", "°C": [200, 300, 400], "forward": {"rev-vdW-DF2_zero_point_change_to_the_top_eV": -0.07, "rev-vdW-DF2_prefactor_over_the_top_at_300_°C_per_s": "1.5e+13", "log10_rate_constant_per_s": {"rev-vdW-DF2": [10.4, 11.0, 11.4], "r²SCAN+rVV10": [9.8, 10.4, 10.9], "optB88-vdW": [10.5, 11.0, 11.4], "RPBE": [11.5, 11.8, 12.1], "range": [1.7, 1.4, 1.2], "range_without_RPBE": [0.7, 0.6, 0.5]}}, "backward": {"rev-vdW-DF2_zero_point_change_to_the_top_eV": 0.0, "rev-vdW-DF2_prefactor_over_the_top_at_300_°C_per_s": "8.1e+12", "log10_rate_constant_per_s": {"rev-vdW-DF2": [4.4, 5.9, 7.0], "r²SCAN+rVV10": [3.1, 4.8, 6.1], "optB88-vdW": [5.0, 6.4, 7.4], "RPBE": [4.9, 6.3, 7.3], "range": [1.9, 1.6, 1.3], "range_without_RPBE": [1.9, 1.6, 1.3]}}, "from_the_gas": {"about": "Of an ideal gas that is trapped at every collision, and then either leaves or takes this step, on 15 sites a nm². It assumes a free way to where the path begins, which may be a ready hole in the layer, so the real chance may be orders of magnitude lower.", "collisions_per_site_and_s_at_10_Pa": [8400.0, 7600.0, 7000.0], "log10_chance_per_collision_if_the_way_in_is_free": {"rev-vdW-DF2": [0.0, 0.0, 0.0], "r²SCAN+rVV10": [0.0, 0.0, 0.0], "optB88-vdW": [0.0, 0.0, 0.0], "RPBE": [0.0, 0.0, 0.0], "range": [0.0, 0.0, 0.0], "range_without_RPBE": [0.0, 0.0, 0.0]}}}, "in_rev-vdW-DF2": {"apart": {"Si3H8*": "Si to 1 Co; H to 1 Co (×3); Si to 1 Co and 1 Si (×2)", "H*": "H to 1 Co", "SiH3SiHSiH3*": "Si to 1 Co and 1 Si; H to 1 Co (×3); Si to 2 Co and 3 Si; Si to 1 Co"}, "along_the_path": {"before": {"eV_against_the_top_on_the_structures_mesh": -0.31, "parting_Si5–H7_Å": 1.86, "bonded": "Si to 1 Co; H to 1 Co (×3); Si to 1 Co and 1 Si (×2)"}, "top": {"eV_against_the_top_on_the_structures_mesh": 0.0, "parting_Si5–H7_Å": 2.5, "bonded": "Si to 1 Co; H to 1 Co (×3); Si to 1 Co and 1 Si (×2)"}, "after": {"eV_against_the_top_on_the_structures_mesh": -0.05, "parting_Si5–H7_Å": 2.66, "bonded": "Si to 1 Co; H to 1 Co (×2); Si to 1 Co and 1 Si (×2); H to 2 Co"}}, "at_the_top": {"bonds_to_the_slab_Å": {"Si1–Co(s)": [2.32], "H3–Co(s)": [1.51], "Si5–Co(s)": [2.26], "Si5–Si(s)": [2.5], "H7–Co(s)": [1.57], "Si8–Co(s)": [2.3], "Si8–Si(s)": [2.41], "H11–Co(s)": [1.53]}, "own_bonds_Å": {"Si1–H2": 1.51, "Si1–H3": 1.85, "Si1–H4": 1.51, "Si1–Si5": 2.38, "Si5–H6": 1.51, "Si5–Si8": 2.73, "Si8–H9": 1.5, "Si8–H10": 1.5, "Si8–H11": 1.76}, "bader_charge_e": -0.25, "bader_charges_e": {"Si1": 1.58, "Si5": 0.69, "Si8": 1.58}, "work_function_eV": {"the_layer_alone": 4.33, "with_it": 4.48}, "wavenumbers_cm-1": "496i 121 126 151 162 232 235 278 308 331 391 410 419 447 502 534 586 624 655 664 686 782 892 898 975 1635 1827 1868 2020 2042 2060 2098 2116", "to_the_nearest_spectators_Å": ["H11–H(l) 2.07", "H2–H(l) 2.16", "H10–H(l) 2.36"], "structure_Å": "Si1 0.00 0.00 2.03; H2 0.30 -1.08 3.04; H3 -1.37 -1.04 1.35; H4 -0.93 0.93 2.77; Si5 1.99 1.29 1.81; H6 2.46 1.89 3.11; H7 3.61 2.77 0.61; Si8 4.23 -0.26 1.92; H9 3.83 -1.46 2.70; H10 4.77 0.77 2.88; H11 5.87 -0.54 1.35; Co(s) -0.84 -0.68 -0.02; Si(s) 3.17 0.32 -0.17; Co(s) 2.24 2.47 -0.10; Co(s) 5.33 -0.62 -0.08; H(l) 6.87 -1.14 3.07; H(l) 1.19 -2.95 2.44; H(l) 5.50 2.96 2.40"}}, "notes": ["Some of the clean face's values are from a cell of another width.", "The clean face's top is no saddle."], "doubts": ["Some of these results are doubtful; see the notes after them."], "notes_on_the_results": {"doubts": ["In rev-vdW-DF2 1 of 4 starts of Si3H8* didn't stay as they were. The lowest of those became SiH3SiH2SiH2* + H*, 0.04 eV below the given state, which may be short-lived.", "On PET-MAD 21 of 56 starts of Si3H8* broke up, so it may split where it reaches the slab, as most of those starts put it in a ready hole in the layer. Its state is only the lowest that stayed whole.", "In rev-vdW-DF2 2 of 4 starts of Si3H8* on the clean face didn't stay as they were. The lowest of those became SiH3SiH2SiH2* + H*, 0.19 eV above the given state, which may be short-lived.", "On PET-MAD 58 of 112 starts of Si3H8* on the clean face broke up, so it may split as it lands. Its state is only the lowest that stayed whole."]}, "run_times": ["a search for a fragment's layers with the learned potential PET-MAD (228 atoms): 5,561 s on 16 vCPUs (AMD EPYC).", "anneals by molecular dynamics, and relaxations with a learned potential, and not DFT (158 atoms): 165 s on one shared H100.", "relaxations with a learned potential, and not DFT (158 atoms): 2 s on one shared H100.", "rev-vdW-DF2 relaxation of a slab in our DFT code, 4 runs (158 atoms): 248 to 273 s each on 16 vCPUs (AMD EPYC).", "rev-vdW-DF2 single point on a slab in our DFT code, with a search for lower electronic states, 3 runs (158 to 169 atoms): 77 to 3,069 s each on 16 vCPUs (AMD EPYC).", "a search for a fragment's poses with the learned potential PET-MAD (139 atoms): 1,536 s on 16 vCPUs (AMD EPYC).", "a search for a step's saddles with the learned potential PET-MAD, 2 runs (139 to 169 atoms): 1,199 to 1,904 s each on 16 vCPUs (AMD EPYC).", "a search for a fragment's poses among spectators with the learned potential PET-MAD (169 atoms): 1,435 s on 16 vCPUs (AMD EPYC).", "rev-vdW-DF2 search for a saddle and its ends in our DFT code, with the learned potential PET-MAD choosing the steps (169 atoms): 1,916 s on 16 vCPUs (AMD EPYC).", "r²SCAN+rVV10 single point on a slab in our DFT code, with a search for lower electronic states, 2 runs (158 to 169 atoms): 221 to 296 s each on 16 vCPUs (AMD EPYC).", "optB88-vdW single point on a slab in our DFT code, with a search for lower electronic states, 2 runs (158 to 169 atoms): 69 to 209 s each on 16 vCPUs (AMD EPYC, Intel Xeon).", "RPBE single point on a slab in our DFT code, with a search for lower electronic states, 2 runs (158 to 169 atoms): 49 to 76 s each on 16 vCPUs (AMD EPYC, Intel Xeon).", "rev-vdW-DF2 force constants of an adsorbate by finite differences in our DFT code, 2 runs (169 atoms): 1,269 to 1,652 s each on 16 vCPUs (Intel Xeon)."]}